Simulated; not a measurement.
{"series": "A free film of a compound in the phase polar orthorhombic (Pca2₁) with (011) faces, 8 layers of cations thick, at its crystal's own lattice, with 1 × (3 O replaced by 2 N) on each face of the cell", "what_changes": "the compound", "about": "These values are gathered from the members' own records, and the series may have further members that aren't given here. A pair of members is compared in the methods that have both. The methods disagree on it if two put it in opposite orders, each by more than any stated margin, and it's otherwise too close to tell if one is within that margin. Signs are counted likewise. A percentage is null where the mean size is within the margin. Agreement between methods doesn't show that they're right.", "quantities": [{"quantity": "the film's energy over the compound's usual crystal, against free NH3 and H2O at 0 K, in meV per cation", "methods_and_checks": ["Single points, in VASP unless another code is named, on r²SCAN+rVV10 structures that the learned potential PET-MAD searched, at 0 K with static nuclei. One-shot HSE06 is HSE06's energy and levels on r²SCAN+rVV10's orbitals, without self-consistency. It hasn't been checked against measurements. A search with twice the effort, from another seed, found a lower form, by over 0.02 J/m², in 3 of 34 films with an ending or moved ions that keep their phase. The largest gain was 0.09 J/m², or 8% of their mean surface energy. The records give the forms so found, but a film with no such start may have missed as much."], "members": [{"member": "HfO2", "note": "Its faces have over 11 μC/cm² of uncancelled charge. The bare film that its change counts from is only metastable, 0.36 J/m² over one that has left the phase, in r²SCAN+rVV10.", "r²SCAN+rVV10": 1200.1, "r²SCAN": 1124.8, "PBEsol": 1026.2, "LDA": 1141.6, "one-shot HSE06": 1025.2, "HSE06": 1023.2}, {"member": "ZrO2", "note": "Its faces have over 11 μC/cm² of uncancelled charge. The bare film that its change counts from is only metastable, 0.37 J/m² over one that has left the phase, in r²SCAN+rVV10.", "r²SCAN+rVV10": 1133.4, "r²SCAN": 1062.5, "PBEsol": 977.5, "LDA": 1093.7, "one-shot HSE06": 983.4, "HSE06": 984.1}, {"member": "Hf0.5Zr0.5O2", "note": "Its faces have over 11 μC/cm² of uncancelled charge. The bare film that its change counts from is only metastable, 0.35 J/m² over one that has left the phase, in r²SCAN+rVV10.", "r²SCAN+rVV10": 1163.2, "r²SCAN": 1090.1, "PBEsol": 999.1, "LDA": 1114.2, "one-shot HSE06": 1000.8, "HSE06": 1000.1}], "agreement": {"margin": 3.0, "all methods": {"on_each_member's_sign": {"agree": 3, "disagree": 0}, "on_each_pair's_order": {"agree": 3, "disagree": 0}}, "r²SCAN against r²SCAN+rVV10": {"on_each_member's_sign": {"agree": 3, "disagree": 0}, "on_each_pair's_order": {"agree": 3, "disagree": 0}, "mean_difference": -73.1, "mean_absolute_difference_as_percent_of_the_mean_size": 6.3, "mean_absolute_difference_in_changes_between_members_as_percent_of_their_mean_size": 6.6}, "PBEsol against r²SCAN+rVV10": {"on_each_member's_sign": {"agree": 3, "disagree": 0}, "on_each_pair's_order": {"agree": 3, "disagree": 0}, "mean_difference": -165.0, "mean_absolute_difference_as_percent_of_the_mean_size": 14.1, "mean_absolute_difference_in_changes_between_members_as_percent_of_their_mean_size": 27.0}, "LDA against r²SCAN+rVV10": {"on_each_member's_sign": {"agree": 3, "disagree": 0}, "on_each_pair's_order": {"agree": 3, "disagree": 0}, "mean_difference": -49.1, "mean_absolute_difference_as_percent_of_the_mean_size": 4.2, "mean_absolute_difference_in_changes_between_members_as_percent_of_their_mean_size": 28.2}, "one-shot HSE06 against r²SCAN+rVV10": {"on_each_member's_sign": {"agree": 3, "disagree": 0}, "on_each_pair's_order": {"agree": 3, "disagree": 0}, "mean_difference": -162.0, "mean_absolute_difference_as_percent_of_the_mean_size": 13.9, "mean_absolute_difference_in_changes_between_members_as_percent_of_their_mean_size": 37.3}, "HSE06 against r²SCAN+rVV10": {"on_each_member's_sign": {"agree": 3, "disagree": 0}, "on_each_pair's_order": {"agree": 3, "disagree": 0}, "mean_difference": -163.0, "mean_absolute_difference_as_percent_of_the_mean_size": 14.0, "mean_absolute_difference_in_changes_between_members_as_percent_of_their_mean_size": 41.4}}}, {"quantity": "the film's gap, in eV", "methods_and_checks": ["Single points, in VASP unless another code is named, on r²SCAN+rVV10 structures that the learned potential PET-MAD searched, at 0 K with static nuclei. One-shot HSE06 is HSE06's energy and levels on r²SCAN+rVV10's orbitals, without self-consistency. The crystals' ionisation energies in HSE06, one-shot or self-consistent, against 9 from photoemission on oxides and GaN: 7% off on average (our mark is 10%), and 3 are too large in size; the changes between them are 71% off (mark 50%), and 24 of 27 go the right way. This missed our marks. A search with twice the effort, from another seed, found a lower form, by over 0.02 J/m², in 3 of 34 films with an ending or moved ions that keep their phase. The largest gain was 0.09 J/m², or 8% of their mean surface energy. The records give the forms so found, but a film with no such start may have missed as much. One-shot gaps are wider than self-consistent ones by 10% in TiO2, 32% in CeO2, and within 5% of them in our other compounds that had both."], "members": [{"member": "HfO2", "note": "Its faces have over 11 μC/cm² of uncancelled charge. The bare film that its change counts from is only metastable, 0.36 J/m² over one that has left the phase, in r²SCAN+rVV10.", "r²SCAN+rVV10": 2.63, "one-shot HSE06": 3.56, "HSE06": 3.46}, {"member": "ZrO2", "note": "Its faces have over 11 μC/cm² of uncancelled charge. The bare film that its change counts from is only metastable, 0.37 J/m² over one that has left the phase, in r²SCAN+rVV10.", "r²SCAN+rVV10": 2.52, "one-shot HSE06": 3.46, "HSE06": 3.34}, {"member": "Hf0.5Zr0.5O2", "note": "Its faces have over 11 μC/cm² of uncancelled charge. The bare film that its change counts from is only metastable, 0.35 J/m² over one that has left the phase, in r²SCAN+rVV10.", "r²SCAN+rVV10": 2.6, "one-shot HSE06": 3.55, "HSE06": 3.44}], "agreement": {"margin": 0.05, "all methods": {"on_each_member's_sign": {"agree": 3, "disagree": 0}, "on_each_pair's_order": {"agree": 2, "disagree": 0, "too_close_to_tell": 1}}, "one-shot HSE06 against r²SCAN+rVV10": {"on_each_member's_sign": {"agree": 3, "disagree": 0}, "on_each_pair's_order": {"agree": 2, "disagree": 0, "too_close_to_tell": 1}, "mean_difference": 0.94, "mean_absolute_difference_as_percent_of_the_mean_size": 36.4, "mean_absolute_difference_in_changes_between_members_as_percent_of_their_mean_size": 18.2}, "HSE06 against r²SCAN+rVV10": {"on_each_member's_sign": {"agree": 3, "disagree": 0}, "on_each_pair's_order": {"agree": 2, "disagree": 0, "too_close_to_tell": 1}, "mean_difference": 0.83, "mean_absolute_difference_as_percent_of_the_mean_size": 32.1, "mean_absolute_difference_in_changes_between_members_as_percent_of_their_mean_size": 18.2}}}, {"quantity": "the energy of the change from the bare film, against free NH3 and H2O at 0 K, in eV for each (3 O replaced by 2 N)", "methods_and_checks": ["Single points, in VASP unless another code is named, on r²SCAN+rVV10 structures that the learned potential PET-MAD searched, at 0 K with static nuclei. One-shot HSE06 is HSE06's energy and levels on r²SCAN+rVV10's orbitals, without self-consistency. It hasn't been checked against measurements. A search with twice the effort, from another seed, found a lower form, by over 0.02 J/m², in 3 of 34 films with an ending or moved ions that keep their phase. The largest gain was 0.09 J/m², or 8% of their mean surface energy. The records give the forms so found, but a film with no such start may have missed as much."], "members": [{"member": "HfO2", "note": "Its faces have over 11 μC/cm² of uncancelled charge. The bare film that its change counts from is only metastable, 0.36 J/m² over one that has left the phase, in r²SCAN+rVV10.", "r²SCAN+rVV10": 4.245, "r²SCAN": 4.129, "PBEsol": 3.666, "LDA": 4.155, "one-shot HSE06": 3.615, "HSE06": 3.612}, {"member": "ZrO2", "note": "Its faces have over 11 μC/cm² of uncancelled charge. The bare film that its change counts from is only metastable, 0.37 J/m² over one that has left the phase, in r²SCAN+rVV10.", "r²SCAN+rVV10": 4.214, "r²SCAN": 4.109, "PBEsol": 3.687, "LDA": 4.174, "one-shot HSE06": 3.667, "HSE06": 3.675}, {"member": "Hf0.5Zr0.5O2", "note": "Its faces have over 11 μC/cm² of uncancelled charge. The bare film that its change counts from is only metastable, 0.35 J/m² over one that has left the phase, in r²SCAN+rVV10.", "r²SCAN+rVV10": 4.236, "r²SCAN": 4.126, "PBEsol": 3.686, "LDA": 4.174, "one-shot HSE06": 3.651, "HSE06": 3.653}], "agreement": {"margin": 0.03, "all methods": {"on_each_member's_sign": {"agree": 3, "disagree": 0}, "on_each_pair's_order": {"agree": 0, "disagree": 1, "too_close_to_tell": 2}}, "r²SCAN against r²SCAN+rVV10": {"on_each_member's_sign": {"agree": 3, "disagree": 0}, "on_each_pair's_order": {"agree": 0, "disagree": 0, "too_close_to_tell": 3}, "mean_difference": -0.11, "mean_absolute_difference_as_percent_of_the_mean_size": 2.6, "mean_absolute_difference_in_changes_between_members_as_percent_of_their_mean_size": null}, "PBEsol against r²SCAN+rVV10": {"on_each_member's_sign": {"agree": 3, "disagree": 0}, "on_each_pair's_order": {"agree": 0, "disagree": 0, "too_close_to_tell": 3}, "mean_difference": -0.552, "mean_absolute_difference_as_percent_of_the_mean_size": 13.0, "mean_absolute_difference_in_changes_between_members_as_percent_of_their_mean_size": null}, "LDA against r²SCAN+rVV10": {"on_each_member's_sign": {"agree": 3, "disagree": 0}, "on_each_pair's_order": {"agree": 0, "disagree": 0, "too_close_to_tell": 3}, "mean_difference": -0.064, "mean_absolute_difference_as_percent_of_the_mean_size": 1.5, "mean_absolute_difference_in_changes_between_members_as_percent_of_their_mean_size": null}, "one-shot HSE06 against r²SCAN+rVV10": {"on_each_member's_sign": {"agree": 3, "disagree": 0}, "on_each_pair's_order": {"agree": 0, "disagree": 1, "too_close_to_tell": 2}, "mean_difference": -0.587, "mean_absolute_difference_as_percent_of_the_mean_size": 13.9, "mean_absolute_difference_in_changes_between_members_as_percent_of_their_mean_size": null}, "HSE06 against r²SCAN+rVV10": {"on_each_member's_sign": {"agree": 3, "disagree": 0}, "on_each_pair's_order": {"agree": 0, "disagree": 1, "too_close_to_tell": 2}, "mean_difference": -0.585, "mean_absolute_difference_as_percent_of_the_mean_size": 13.8, "mean_absolute_difference_in_changes_between_members_as_percent_of_their_mean_size": null}}}, {"quantity": "the vacuum's level beside the polarisation's negative face, over that beside its positive one, in eV", "methods_and_checks": ["Single points, in VASP unless another code is named, on r²SCAN+rVV10 structures that the learned potential PET-MAD searched, at 0 K with static nuclei. One-shot HSE06 is HSE06's energy and levels on r²SCAN+rVV10's orbitals, without self-consistency. It hasn't been checked against measurements. A search with twice the effort, from another seed, found a lower form, by over 0.02 J/m², in 3 of 34 films with an ending or moved ions that keep their phase. The largest gain was 0.09 J/m², or 8% of their mean surface energy. The records give the forms so found, but a film with no such start may have missed as much."], "members": [{"member": "HfO2", "note": "Its faces have over 11 μC/cm² of uncancelled charge. The bare film that its change counts from is only metastable, 0.36 J/m² over one that has left the phase, in r²SCAN+rVV10.", "r²SCAN+rVV10": 0.7, "r²SCAN": 0.7, "PBEsol": 0.62, "LDA": 0.61}, {"member": "ZrO2", "note": "Its faces have over 11 μC/cm² of uncancelled charge. The bare film that its change counts from is only metastable, 0.37 J/m² over one that has left the phase, in r²SCAN+rVV10.", "r²SCAN+rVV10": 0.56, "r²SCAN": 0.56, "PBEsol": 0.49, "LDA": 0.5}, {"member": "Hf0.5Zr0.5O2", "note": "Its faces have over 11 μC/cm² of uncancelled charge. The bare film that its change counts from is only metastable, 0.35 J/m² over one that has left the phase, in r²SCAN+rVV10.", "r²SCAN+rVV10": 0.58, "r²SCAN": 0.58, "PBEsol": 0.51, "LDA": 0.51}], "agreement": {"margin": 0.05, "all methods": {"on_each_member's_sign": {"agree": 3, "disagree": 0}, "on_each_pair's_order": {"agree": 2, "disagree": 0, "too_close_to_tell": 1}}, "r²SCAN against r²SCAN+rVV10": {"on_each_member's_sign": {"agree": 3, "disagree": 0}, "on_each_pair's_order": {"agree": 2, "disagree": 0, "too_close_to_tell": 1}, "mean_difference": 0.0, "mean_absolute_difference_as_percent_of_the_mean_size": 0.0, "mean_absolute_difference_in_changes_between_members_as_percent_of_their_mean_size": 0.0}, "PBEsol against r²SCAN+rVV10": {"on_each_member's_sign": {"agree": 3, "disagree": 0}, "on_each_pair's_order": {"agree": 2, "disagree": 0, "too_close_to_tell": 1}, "mean_difference": -0.0733, "mean_absolute_difference_as_percent_of_the_mean_size": 12.0, "mean_absolute_difference_in_changes_between_members_as_percent_of_their_mean_size": 7.1}, "LDA against r²SCAN+rVV10": {"on_each_member's_sign": {"agree": 3, "disagree": 0}, "on_each_pair's_order": {"agree": 2, "disagree": 0, "too_close_to_tell": 1}, "mean_difference": -0.0733, "mean_absolute_difference_as_percent_of_the_mean_size": 12.0, "mean_absolute_difference_in_changes_between_members_as_percent_of_their_mean_size": 21.4}}}, {"quantity": "the polar shift in the film's middle, as a percentage of the crystal's", "methods_and_checks": ["Single points, in VASP unless another code is named, on r²SCAN+rVV10 structures that the learned potential PET-MAD searched, at 0 K with static nuclei. One-shot HSE06 is HSE06's energy and levels on r²SCAN+rVV10's orbitals, without self-consistency. It hasn't been checked against measurements. A search with twice the effort, from another seed, found a lower form, by over 0.02 J/m², in 3 of 34 films with an ending or moved ions that keep their phase. The largest gain was 0.09 J/m², or 8% of their mean surface energy. The records give the forms so found, but a film with no such start may have missed as much."], "members": [{"member": "HfO2", "note": "Its faces have over 11 μC/cm² of uncancelled charge. The bare film that its change counts from is only metastable, 0.36 J/m² over one that has left the phase, in r²SCAN+rVV10.", "r²SCAN+rVV10": 63.0}, {"member": "ZrO2", "note": "Its faces have over 11 μC/cm² of uncancelled charge. The bare film that its change counts from is only metastable, 0.37 J/m² over one that has left the phase, in r²SCAN+rVV10.", "r²SCAN+rVV10": 63.0}, {"member": "Hf0.5Zr0.5O2", "note": "Its faces have over 11 μC/cm² of uncancelled charge. The bare film that its change counts from is only metastable, 0.35 J/m² over one that has left the phase, in r²SCAN+rVV10.", "r²SCAN+rVV10": 64.0}]}]}